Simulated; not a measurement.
{"formula": "Pt", "space_group": "Fm-3m", "property": "relaxed structure and ground state", "method": {"name": "HSEsol", "program": "dft", "in_general": "The crystal is relaxed with density functional theory in a plane-wave PAW code, using HSEsol, a hybrid of PBEsol with a quarter of exact exchange at short range, with spin. DFT starts from a learned potential's guess (PET-MAD or PET-OMat) where that lies near the starting structure, and from the starting structure too where the guess goes far. A few collinear magnetic orders are tried wherever a moment survives, and the relaxation keeps the starting symmetry unless such an order lowers it. All this is at 0 K, for perfectly ordered crystals, without zero-point energy, spin–orbit coupling, a Hubbard U or long-range dispersion forces. Here r²SCAN relaxes each crystal first and searches its magnetic orders. HSEsol then relaxes it again on a coarser k-mesh, and its energy is corrected to the usual mesh by the change that r²SCAN shows between the two. In HSE06, where we tested it, that leaves an error of about 2 meV per atom in an insulator, and up to 20 in a metal. Where both functionals give a crystal no moments and a gap of over 0.15 eV, and r²SCAN shows that the coarser mesh displaces its structure, that is corrected in the same way.", "caveats": ["In a magnetic alloy or element, HSEsol has several states of the d orbitals, and one of lower symmetry may lie below this one. In our tests in HSE06 one did in four of eight such metals, by 0.04 to 0.21 eV per atom.", "HSEsol keeps HSE06's screening length, which HSE06's authors chose partly by its agreement with 13 solids' measured band gaps."]}, "notes": ["In a magnetic alloy or element, HSEsol has several states of the d orbitals, and one of lower symmetry may lie below this one. In our tests in HSE06 one did in four of eight such metals, by 0.04 to 0.21 eV per atom.", "HSEsol began from r²SCAN's result, and ran on a coarser k-mesh. Its energy is corrected to the usual mesh by the change that r²SCAN shows between the two, which in a metal leaves it uncertain by 5 to 20 meV per atom."], "values": {"volume_Å3_per_atom": 14.88, "density_g_per_cm3": 21.78, "formation_energy_eV_per_atom": 0.0, "band_gap_eV": 0.0, "magnetic_order": "ferromagnetic", "net_spin_moment_μB_per_formula_unit": 0.53, "largest_atomic_spin_moment_μB": 0.56}, "structure": {"cell": {"a": 3.904}, "sites": [["Pt", "4a", 0, 0, 0]], "relaxed_in": "HSEsol", "starting_structure": "a measured one from the Crystallography Open Database", "before_relaxation": {"space_group": "Fm-3m", "cell": {"a": 3.922}, "sites": [["Pt", "4a", 0, 0, 0]]}}, "measured": ["Measured at an unlisted temperature: a = 3.922 Å (Ochi et al., Inorganic Chemistry, 2013; COD 4334349). The relaxed volume is 1.4% smaller."], "notes_on_the_results": {"notes": ["Relaxed Pt: space group Fm-3m, 1 atom in the primitive cell, 14.88 Å³ per atom, 21.78 g/cm³", "Neighbours: Pt has 12 Pt at 2.76 Å [cuboctahedron].", "Formation energy: 0.000 eV per atom, from fcc Pt (space group Fm-3m, ferromagnetic in the lowest state that our search found in HSEsol, unlike the real metal).", "Magnetism: ferromagnetic, with a net moment of 0.53 μB per formula unit (μ₀M = 0.417 T). The moments within atomic spheres, whose radii are about 0.4 of each atom's shortest bond and so grow with it, are Pt 0.56 μB. r²SCAN gives smaller moments or none. These came from a start with parallel high spins in HSEsol, which ended 37 meV per atom below its run from r²SCAN's state, before any atom moved. Opposed spins of that size weren't tried, so they may lie lower.", "r²SCAN had relaxed the crystal to 15.29 Å³ per atom.", "Band gap (HSEsol): none, so it is a metal."]}, "run_times": {"this_calculation": ["r²SCAN single point, 12 runs: from 1 s (1 atom, 15×15×15 k-mesh, light settings) to 13 s (1 atom, 24×24×24 k-mesh, spin-polarised) on 4 vCPUs (Intel Xeon), summing to 68 s.", "r²SCAN relaxation, 2 runs (1 atom): 5 s (18×18×18 k-mesh, 5 steps) and 8 s (24×24×24 k-mesh, 4 steps) on 4 vCPUs (Intel Xeon).", "HSEsol single point, 3 runs (1 atom, 14×14×14 k-mesh): from 22 s to 73 s (spin-polarised) on 16 vCPUs (Intel Xeon), summing to 2.2 min.", "HSEsol relaxation, 2 runs (1 atom, 14×14×14 k-mesh): 1.7 min (6 steps) and 4.5 min (spin-polarised, 5 steps) on 16 vCPUs (Intel Xeon).", "Together these used 2.3 vCPU-hours."]}}